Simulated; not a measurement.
{"film": "amorphous In–Zn oxide (In:Zn = 1:2)", "defect": "one F in place of an O", "series": "F atoms in place of O in amorphous In–Zn oxide (In:Zn = 1:2), from site to site", "method": "Plane-wave PAW DFT in our DFT code, at the one k-point (¼, ¼, ¼) and at the film's own fixed lattice. r²SCAN found the structures, with the middle of a smooth cutoff at 330 eV in the searches and then at 540 eV. HSE06, DD-PBE0 and HISS are single points at those structures, at 510 eV. DD-PBE0 has 1/ε∞ = 0.249 of exact exchange, by the film's calculated ε∞, and HISS is a double range-separated hybrid. An even number of electrons was relaxed without spin, and then tested for a lower magnetic state in r²SCAN, but not in the hybrids. \"HSE06, relaxed\" is no single point, but has each structure converged again in HSE06. At each charge DFT relaxed starting structures about the site. Where a first round of those gave a form of the wanted sort, with an even number of electrons, a learned potential proposed more. The lowest form of that sort was taken, which needn't be the lowest in the cell. Where hops were searched, it then settled, step by step, into any lower minimum that it reaches with its charge kept, either over less than 0.2 eV or, if that minimum is no hop away, by a way no higher than its lowest hop. The film wasn't annealed about it. At +1 it's the ion F⁻ at the chosen O's site, or within 2.5 Å of it. At −1, r²SCAN searched for a form that traps two further electrons on metals, of which one lies within 4.2 Å of that site or of the ion. Where there is none, or the level (+1/−1) lies over the conduction edge, it's a shallow donor as far as this search shows, and any such trap is at most metastable. Its starts had the ion at or beside its site, so that form and level are for an ion that has had no time to diffuse away. Parting into a neutral vacancy and a distant ion is often lower, and is estimated apart, where both were calculated. That adds the vacancy's formation energy to that of the added ion that is its cell's lowest in r²SCAN, with no interaction or barrier. Charge 0 wasn't searched, since all three traps of one electron that we tested gave it to the band in a larger cell. A formation energy has the Fermi level at the same method's conduction edge, counts F from ½F₂ and O from ½O₂ at rest, and has Kumagai and Oba's correction for a charge's images. A level (q/q′) is the Fermi level at which those charges' lowest forms tie. Unless they say otherwise, levels are counted from the same method's conduction edge in the perfect cell, with its atoms at rest, so a positive one is in the band. The valence edge is that cell's highest filled level, and a level under it means that the holes would rather be in the band. Two charges' forms may lie at different places, and what is calculated from both then includes the energy of that move. The edges are from a 2×2×2 mesh through Γ. Electrons that spread over more than a quarter of the atoms are the band's, and give no value. Atoms' charges and spins, lengths and harmonic wavenumbers are r²SCAN's, the last with all but the defect's own atoms held. A free energy adds the ideal gases, those atoms' modes and an O₂'s spin states, less the chosen O's three modes for each O of the film that those atoms include or replace, and no other change in the film's vibrations or edges. To see whether the glass itself had relaxed, each of r²SCAN's forms was undone and relaxed, which can miss a gain. A form one hop away wasn't, and may include one. It's the end of a hop that was recorded, and others may end lower. In, Ga and Zn count as bonded to O, F or N within 2.65, 2.35 and 2.5 Å, and to Cl within 0.35 more. Two anions are bonded within 2.1 Å, or 2.3 with Cl. A metal's count of O leaves out an added O₂. Its bond to O is broken or made if it passes that length by 0.15 Å on both sides. Coordinates are in Å from the middle of the defect's anions, or from the O that has most of a lone hole, as are a form's distances to the chosen site and to other forms. The film's change leaves out any atom that is added or taken out, with its bonds.", "film's_making": "The film is modelled by 7 cubic, periodic and stoichiometric cells of 156 atoms, with no surface and no hydrogen of their own. A learned potential cooled each from a melt, at 10 K/ps from 1,900 to 700 K, at no pressure. 1 more of this film's cells was dropped for beginning to crystallise. r²SCAN relaxed the cells to zero pressure, though a cube keeps a shear stress of about 1 GPa, and aged them: it put a vacancy (neutral, and +2) or a proton at each O, or a hydride beside each metal atom, relaxed, undid that and relaxed again, and kept any form that was over 0.04 eV lower with no O–O or metal–metal bond. A wider search can still find lower ones. A sputtered or ALD film isn't made so, and its structure may differ.", "known_errors": "At 30 sites of ten such defects in three compositions, r²SCAN's search was repeated with up to twice the starts and other random shakes. Of their 55 forms, 51 kept their energy within 0.05 eV. The other four differed by 0.3 to 0.5 eV (20 to 35% of r²SCAN's mean gap), two each way, so a search can miss a lower form. The two that fell were among the five traps beside F or Cl, so the level (+1/−1) may well be too high, there by 0.15 eV. In cells four times as large, relaxed again in r²SCAN at the lower cutoff and with no new search, 55 formation energies moved by 0.13 eV, and 39 levels by 0.12 (root mean squares; both about 9% of that gap). Those of charged added O, of two holes and of two trapped electrons moved by up to 0.5. At the same structures, 16 r²SCAN levels differed in VASP by 0.04 eV, and 47 formation energies by 0.08 (root mean squares; 3 and 6% of that gap). From each method's conduction edge, 27 two-electron levels of added O, and of N, F or Cl in an O's place, lay on average 0.60 eV higher in r²SCAN than in the RPA with G₀W₀'s edge, and 0.42 higher in HSE06 (20 and 14% of G₀W₀'s gap). DD-PBE0's and HISS's differed from the RPA's by 2 and 4% of it (root mean squares).", "lab_check": "No energy or level of this defect in an amorphous film was compared with a measurement, so those and their trends with composition are unchecked. In crystals, the enthalpies of making ZnF₂ and GaF₃ from their metals' oxides and F₂, with O₂ given off, were compared with measured ones, at 298 K and with r²SCAN's harmonic modes. HSE06's were 2.5% off (0.05 eV for each F; a root mean square), within our bar of 0.2 eV, r²SCAN's and DD-PBE0's 3%, and HISS's 6%. In crystalline In₂O₃ and ZnO, r²SCAN's search found no form that traps further electrons. That agrees with measured films of In₂O₃ and (Mg,Zn)O, in which F is a shallow donor, though most of their F gives no carrier. HSE06's gap of amorphous InGaZnO₄ is 21% under measured ones, and DD-PBE0's and HISS's are 8 to 9% over.", "cell": {"atoms": "In24 Zn48 O84", "side_Å": 12.44, "film's_density_g/cm³": 6.17}, "site": "cell 7, site 103 (In3Zn2), an O that was chosen at random, apart from its cell's others", "that_O_in_the_perfect_film": {"its_metals_(and_how_many_O_each_has)": "Zn at 1.95 Å (4 O), In at 2.15 Å (6 O), In at 2.23 Å (6 O), Zn at 2.46 Å (5 O), In at 2.48 Å (6 O)", "Bader_charge_e": -1.3, "electron's_potential_energy_over_the_mean_at_O_eV": 0.1, "atoms_within_3.5_Å_of_it_xyz": "O 0.00 0.00 0.00; Zn 1.52 -1.02 0.68; In 0.08 0.38 -2.12; In 0.10 2.13 0.67; Zn -0.37 -0.70 2.33; In -2.47 -0.24 -0.07; O 0.19 1.19 2.57; O 0.40 2.47 -1.41; O -2.10 0.18 -2.04; O 0.43 -2.36 1.70; O -2.11 1.99 0.60; O 2.35 2.02 0.51; O -2.30 -0.59 2.06; O -2.04 -2.38 -0.57; O 2.65 -1.99 -0.48; O 2.18 0.25 -2.65; O -0.19 -1.47 -3.12"}, "cell's_gap_eV": {"r²SCAN": 0.93, "HSE06": 2.03, "DD-PBE0": 2.71, "HISS": 2.93, "HSE06, relaxed": 2.07}, "calculated_static_permittivity_in_the_correction": 14.1, "charges": [{"charge": "+1", "starting_structures": "26", "it_is": "a fluoride ion", "its_anions": [{"atom": "F", "its_metals_(and_how_many_O_each_has)": "In at 2.14 Å (5 O), Zn at 2.20 Å (4 O), In at 2.30 Å (5 O)", "Bader_charge_e": -0.81}], "from_the_chosen_site_Å": 0.63, "film's_change": {"furthest_move": "O by 1.27 Å", "move_over_0.5_Å": "7 O and 2 Zn", "bonds_broken": "3 In–O and 4 Zn–O", "bonds_made": "4 In–O and 4 Zn–O"}, "atoms_within_3.5_Å_xyz": "F 0.00 0.00 0.00; In 0.33 0.96 -1.89; Zn 1.80 -0.48 1.16; In -2.30 0.03 0.11; O 0.94 1.03 2.08; O -1.90 0.77 -1.79; O -1.86 -2.03 -0.29; Zn -0.23 -0.36 2.81; O 0.66 -1.92 2.06; O 0.05 -0.99 -2.73; O 0.52 2.78 -0.80; In 0.07 2.69 1.23; O -2.07 -0.30 2.25; O 2.83 -1.46 -0.09; Zn -0.75 -2.89 1.13; O -2.15 2.45 0.81; Zn -1.34 -2.26 -2.21; O 2.51 0.79 -2.21", "its_own_atoms'_wavenumbers_cm⁻¹": [394, 277, 184], "formation_energy_eV": {"r²SCAN": -2.02, "HSE06": -1.87, "DD-PBE0": -1.57, "HISS": -1.64, "HSE06, relaxed": -1.84}, "of_which_the_images'_correction_in_r²SCAN_eV": 0.07, "to_add_for_a_free_energy_eV": {"against": "1 bar of F₂ and 0.2 bar of O₂"}}, {"charge": "−1", "starting_structures": "49, of which 38 shared their charge with a band, or had no bond to hold it", "it_is": "a fluoride ion, with two electrons trapped near it", "its_anions": [{"atom": "F", "its_metals_(and_how_many_O_each_has)": "In at 2.21 Å (5 O), Zn at 2.40 Å (4 O), In at 2.41 Å (5 O)", "Bader_charge_e": -0.82}], "trapped_electrons": {"of_the_highest_filled_level": "Zn with 2 O has 20% (and gains 0.65 e), Zn with 3 O has 13% (and gains 0.33 e), Zn with 4 O has 5% (and gains 0.06 e)", "closest_of_those_metals": "Zn–Zn at 2.50 Å, against 3.44 in the perfect film"}, "from_the_chosen_site_Å": 0.07, "film's_change": {"furthest_move": "O by 1.83 Å", "move_over_0.5_Å": "2 O and 1 Zn", "bonds_broken": "2 Zn–O", "bonds_made": "1 In–O and 2 Zn–O"}, "atoms_within_3.5_Å_xyz": "F 0.00 0.00 0.00; In 0.05 0.44 -2.17; Zn -0.50 -0.64 2.26; In 0.08 2.30 0.71; In -2.66 -0.15 -0.10; Zn 1.72 -1.57 1.39; O 0.15 1.21 2.51; O 0.36 2.46 -1.38; O -2.09 0.28 -1.99; O -2.08 2.12 0.52; O -2.06 -2.28 -0.58; O -2.44 -0.21 1.97; O 2.30 2.11 0.54; O 2.56 -1.89 -0.33; O 2.15 0.33 -2.61; O -0.20 -1.42 -3.11; Zn 2.44 1.99 -1.50", "its_own_atoms'_wavenumbers_cm⁻¹": [299, 215, 160], "trapped_electrons'_Kohn–Sham_level_from_the_conduction_edge_eV": {"r²SCAN": 0.14, "HSE06": -0.34, "DD-PBE0": -0.98, "HISS": -0.75, "HSE06, relaxed": -0.45}, "formation_energy_eV": {"r²SCAN": 1.61, "HSE06": 1.55, "DD-PBE0": 1.26, "HISS": 1.39, "HSE06, relaxed": 1.52}, "of_which_the_images'_correction_in_r²SCAN_eV": 0.07, "to_add_for_a_free_energy_eV": {"against": "1 bar of F₂ and 0.2 bar of O₂"}}], "between_the_charges'_forms_in_r²SCAN_Å": {"+1 and −1": 0.6}, "levels_from_the_conduction_edge_eV": {"(+1/−1)": {"r²SCAN": 1.81, "HSE06": 1.71, "DD-PBE0": 1.42, "HISS": 1.51, "HSE06, relaxed": 1.68}}, "stablest_of_these_charges_at_the_conduction_edge,_before_any_hop": {"r²SCAN": "+1", "HSE06": "+1", "DD-PBE0": "+1", "HISS": "+1", "HSE06, relaxed": "+1"}, "those_methods_agree_on_it": true, "formation_energy_of_this_site's_bare_vacancy,_before_any_settling_elsewhere,_by_charge_eV": {"+2": {"r²SCAN": 1.76, "HSE06": 1.85, "DD-PBE0": 2.46, "HISS": 2.78, "HSE06, relaxed": 1.89}, "0": {"r²SCAN": 3.79, "HSE06": 3.56, "DD-PBE0": 3.58, "HISS": 4.06, "HSE06, relaxed": 3.53}}, "energy_of_filling_it_from_½F₂,_with_electrons_at_the_conduction_edge_eV": {"from charge 0 to +1": {"r²SCAN": -5.81, "HSE06": -5.43, "DD-PBE0": -5.15, "HISS": -5.7, "HSE06, relaxed": -5.37}, "from charge +2 to +1": {"r²SCAN": -3.77, "HSE06": -3.71, "DD-PBE0": -4.03, "HISS": -4.43, "HSE06, relaxed": -3.73}}, "if_it_parts_into_that_vacancy_and_a_distant_ion": {"added_ions_compared_in_this_cell": 2, "formation_energy_of_the_lowest_at_−1_eV": {"r²SCAN": -2.99, "HSE06": -2.95, "DD-PBE0": -3.26, "HISS": -3.68, "HSE06, relaxed": -2.97}, "its_sum_with_the_neutral_vacancy's_eV": {"r²SCAN": 0.8, "HSE06": 0.62, "DD-PBE0": 0.31, "HISS": 0.38, "HSE06, relaxed": 0.56}, "that_sum_over_the_searched_form_at_−1_eV": {"r²SCAN": -0.81, "HSE06": -0.94, "DD-PBE0": -0.95, "HISS": -1.01, "HSE06, relaxed": -0.96}, "level_(+1/−1)_with_that_sum,_from_the_conduction_edge_eV": {"r²SCAN": 1.41, "HSE06": 1.24, "DD-PBE0": 0.94, "HISS": 1.01, "HSE06, relaxed": 1.2}}, "notes": ["At charge +1, this is the form into which it settled while its hops were searched, 0.48 eV under the first search's lowest in r²SCAN. ", "At charge −1, in r²SCAN, the highest filled level lies over the conduction edge or within 0.3 eV of it, so in a larger cell the band may take its electrons.", "In r²SCAN, HSE06, DD-PBE0, HISS and relaxed HSE06 it's a shallow donor here, unless the ion can leave its site behind, and this form at −1 is at most metastable."], "note_on_the_runs": "A run of rough relaxations has up to four, with the time of all and the steps of the longest.", "run_times": ["rough r²SCAN relaxations of a search, in our DFT code, 32 runs (156 atoms): 72 to 2,294 s each on 4 vCPUs (AMD EPYC, Intel Xeon).", "relaxations with a learned potential, and not DFT (156 atoms): 6 s on one shared H100.", "r²SCAN relaxation and single point, in our DFT code, 4 runs (156 atoms): 139 to 343 s each on 8 vCPUs (AMD EPYC, Intel Xeon).", "single points in HSE06, DD-PBE0, HISS, with the search for lower states, in our DFT code, 3 runs (156 atoms): 37 to 61 s each on one H100.", "HSE06 relaxation and single point, in our DFT code, 3 runs (156 atoms): 21 s each on one H100.", "r²SCAN force constants by finite differences, in our DFT code, 4 runs (156 atoms): 126 to 500 s each on 8 vCPUs (AMD EPYC, Intel Xeon).", "the molecule F₂ in each method, with its modes, in our DFT code (2 atoms): 186 s on 8 vCPUs (AMD EPYC).", "the molecule O₂ in each method, in our DFT code (2 atoms): 65 s on one H200.", "rough r²SCAN relaxations of a search, in our DFT code (156 atoms): 7 s on one H200.", "r²SCAN relaxation and single point, in our DFT code (156 atoms): 11 s on one H200.", "single points in HSE06, DD-PBE0, HISS, with the search for lower states, in our DFT code (156 atoms): 33 s on one H200.", "HSE06 relaxation and single point, in our DFT code (156 atoms): 19 s on one H200.", "single points in r²SCAN, HSE06, DD-PBE0, HISS, with the search for lower states, in our DFT code (156 atoms): 95 s on one H200.", "single points in HSE06, with the search for lower states, in our DFT code (156 atoms): 31 s on one H200."]}